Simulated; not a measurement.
{"formula": "KAg2SbS4", "space_group": "I-42m", "property": "orbital make-up of the electronic states", "method": {"name": "r²SCAN+rVV10, with Löwdin's projections of the states", "program": "our DFT code", "known_error": "In our tests on 61 crystals, our DFT code and VASP agreed within 0.05 eV on a centre and 1 point on a share nine times in ten, but another choice of orbitals often changes a share by 10 to 60% of itself, and typically moves a centre by 0.1 eV, or by 0.3 for an early metal's d and 0.7 for a metal's p."}, "notes": ["Our DFT code projects the states on free atoms' orbitals, made orthogonal by Löwdin's method, and our own script averages over energy, so counts and shares are approximate.", "A shell's centre is the mean energy of the middle 80% of its filled states, over all its element's atoms, and its marks are the means around their 10% and 90% points. Its count includes its share of the bonds, so a formally empty shell has one too.", "Energies are from the valence-band top, and states are counted down to −12 eV, or −17 for K 3p, Sb 5s, Sb 5p and S 3p. A shell may have gaps between its marks, so its centre is a mean and needn't be a level. Weight in a distant band can pull a mark far out, and the centre too.", "The shares of the highest filled and the lowest empty state are means over any states that are degenerate with them. Those within 0.3 eV can differ, since a flatter band nearby can outweigh that state.", "These states are calculated without spin–orbit coupling, which would split Sb 5p.", "The remaining notes are on the crystal's structure and ground state.", "r²SCAN+rVV10 puts Cu's and Ag's filled d levels too high, so such a compound's gap is typically 0.6 to 1.1 eV too narrow, and can close."], "caution": "Some of these results are doubtful; see the notes after them.", "values": {"filled_shells": {"K 3p": {"electrons_per_atom": 6.0, "centre_eV": -13.65, "lower_mark_eV": -13.9, "upper_mark_eV": -13.2}, "Ag 4d": {"electrons_per_atom": 9.8, "centre_eV": -3.61, "lower_mark_eV": -4.9, "upper_mark_eV": -2.0}, "Sb 5s": {"electrons_per_atom": 1.4, "centre_eV": -11.61, "lower_mark_eV": -15.1, "upper_mark_eV": -8.0}, "Sb 5p": {"electrons_per_atom": 2.5, "centre_eV": null, "lower_mark_eV": null, "upper_mark_eV": -3.1}, "S 3p": {"electrons_per_atom": 4.8, "centre_eV": -3.29, "lower_mark_eV": -5.9, "upper_mark_eV": -1.2}}, "shares_within_0.3_eV_of_the_valence_band_top_percent": {"S 3p": 65, "Ag 4d": 29, "Sb 5p": 1, "the rest": 4}, "shares_within_0.3_eV_of_the_conduction_band_bottom_percent": {"S 3p": 33, "Sb 5s": 14, "Ag 4d": 1, "the rest": 53}, "shares_of_the_highest_filled_state_percent": {"S 3p": 68, "Ag 4d": 30, "the rest": 3}, "shares_of_the_lowest_empty_state_percent": {"S 3p": 24, "Sb 5s": 13, "the rest": 63}}, "structure": {"cell": {"a": 6.865, "c": 8.349}, "sites": [["K", "2a", 0, 0, 0], ["Ag", "4d", 0, 0.5, 0.25], ["Sb", "2b", 0, 0, 0.5], ["S", "8i", 0.1996, 0.1996, 0.3409]], "relaxed_in": "r²SCAN+rVV10", "starting_structure": "a measured one from the Crystallography Open Database"}, "ground_state": {"method": "r²SCAN+rVV10", "program": "our DFT code", "energy_above_hull_meV_per_atom": 8, "magnetic_order": "none"}, "notes_on_the_results": {"notes": ["Part of Sb 5p lies far down, among the s bands, which pull its lower mark down to −13.5 eV, and can pull its centre too, which comes out at −7.00 eV, so neither is given as a value.", "The highest energy at which K 3p holds most of the states is −13.58 eV, and the next band begins 0.05 eV above that.", "The rest of the states lies in shells that aren't named, such as most elements' outer s, or in no orbital, as between the atoms. At the conduction-band bottom it is so large that the named shells are a poor description. Most metals' empty p shells aren't projected on, so their neighbours' counts and shares take in part of that weight."]}, "run_times": {"this_property": ["Our DFT code, r²SCAN+rVV10 single point with density of states (8 atoms, 6×6×6 k-mesh, 12×12×12 k-mesh for the density of states): 27 s on 16 vCPUs (AMD EPYC)."]}}